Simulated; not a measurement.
{"formula": "V5WMo6", "space_group": "Immm", "property": "relaxed structure and formation energy", "method": {"name": "r²SCAN", "program": "dft", "known_error": "On alloys and other crystals with few anions or none in our tests, it missed measured formation enthalpies by 0.05 eV per atom and volumes by 1.5% on average. Its competing phases and elements may have used any of our builds. Put on one zero, their energies agreed within 0.13 meV per atom in nine of ten, but about one magnetic run in fifty ended in another state."}, "notes": ["A learned potential took the relaxation's first steps, and DFT finished it. No distortion of lower symmetry was looked for, except any that an order of spins or orbitals brings, so the crystal may be unstable against one.", "The values with spin–orbit coupling rest on a further run, with no atom moved. All the others leave it out.", "The hull is built from a list of measured and predicted phases of these elements, in the same method. Most of those were relaxed by a learned potential and then loosely by DFT, which in a few left the potential's cell as it was.", "In our tests the cohesive energies of 22 transition metals missed by 0.4 eV per atom on average, and a compound carries its elements' errors in proportion.", "The states at the Fermi level are averaged over about 0.1 eV.", "A label such as V1 counts that element's sites, in the structure's order.", "The formation energy is relative to bcc V, bcc W and bcc Mo.", "Our list of phases has no other structure of this formula, so none was compared."], "values": {"formation_energy_eV_per_atom": -0.128, "energy_above_hull_meV_per_atom": 3, "cohesive_energy_eV_per_atom": 5.55, "band_gap_eV": 0.0, "states_at_fermi_level_per_eV_per_atom": 0.53, "unenhanced_sommerfeld_coefficient_mJ_per_K2_per_mol_of_atoms": 1.25, "density_g_per_cm3": 9.64, "volume_Å3_per_atom": 14.56, "magnetic_order": "none", "formation_energy_with_spin_orbit_eV_per_atom": -0.125, "band_gap_with_spin_orbit_eV": 0.0, "states_at_fermi_level_with_spin_orbit_per_eV_per_atom": 0.53, "dimensions_of_bonding": 3, "is_polar": false, "nearest_neighbours_Å": {"V–Mo": 2.64, "W–Mo": 2.68}, "neighbours": {"V1": "8 Mo (4 at 2.65 and 4 at 2.67 Å), 2 W at 3.07 Å and 4 V at 3.08 Å", "V2": "8 Mo (2 at 2.64, 4 at 2.67 and 2 at 2.68 Å), 4 V at 3.07 Å and 2 W at 3.08 Å", "V3": "8 Mo (4 at 2.65 and 4 at 2.66 Å) and 6 V (4 at 3.07 and 2 at 3.08 Å)", "W": "8 Mo at 2.68 Å and 6 V (2 at 3.07 and 4 at 3.08 Å)", "Mo1": "6 V (4 at 2.65 and 2 at 2.68 Å), 2 W at 2.68 Å and 6 Mo (1 at 3.03, 4 at 3.09 and 1 at 3.11 Å)", "Mo2": "7 V at 2.64 to 2.67 Å, 1 W at 2.68 Å and 6 Mo (3 at 3.05 and 3 at 3.09 Å)"}, "lowest_mixture_of_other_formulas": [{"formula": "V4Mo5", "space_group": "C2/m", "share_of_atoms": 0.562, "formation_energy_eV_per_atom": -0.135, "structure_is_from": "OQMD"}, {"formula": "V2Mo3", "space_group": "R-3m", "share_of_atoms": 0.312, "formation_energy_eV_per_atom": -0.137, "structure_is_from": "Alexandria"}, {"formula": "VW2", "space_group": "I4/mmm", "share_of_atoms": 0.125, "formation_energy_eV_per_atom": -0.096, "structure_is_from": "OQMD"}], "energy_above_that_mixture_meV_per_atom": 3}, "structure": {"cell": {"a": 4.356, "b": 6.145, "c": 13.051}, "sites": [["V", "2a", 0, 0, 0], ["V", "4i", 0, 0, 0.3327], ["V", "4j", 0.5, 0, 0.1669], ["W", "2d", 0.5, 0, 0.5], ["Mo", "4h", 0, 0.2533, 0.5], ["Mo", "8l", 0, 0.2483, 0.1679]], "relaxed_in": "r²SCAN", "before_relaxation": {"source": "a calculated one from the Alexandria database", "space_group": "Immm", "cell": {"a": 4.372, "b": 6.178, "c": 13.15}, "sites": [["V", "2a", 0, 0, 0], ["V", "4i", 0, 0, 0.3326], ["V", "4j", 0.5, 0, 0.1669], ["W", "2d", 0.5, 0, 0.5], ["Mo", "4h", 0, 0.2535, 0.5], ["Mo", "8l", 0, 0.2482, 0.168]]}}, "notes_on_the_results": {"notes": ["The relaxed crystal is itself among the listed phases, one from Alexandria.", "No lower state came from starting with parallel or opposed spins."]}, "run_times": {"relaxation_and_ground_state": ["The learned potential PET-OMat, first guess at the structure, which DFT may not use (12 atoms): 7 s on 4 vCPUs (Intel Xeon).", "r²SCAN single point, 11 runs (12 atoms): from 12 s (192 k-points, light settings) to 37 s (192 k-points, spin-polarised, light settings) on 4 vCPUs (AMD EPYC), summing to 4.5 min.", "r²SCAN relaxation (12 atoms, 240 k-points, 4 steps): 11 s on 16 vCPUs (AMD EPYC).", "r²SCAN single point with band energies (12 atoms, 243 k-points, bands at 220 k-points): 16 s on 16 vCPUs (AMD EPYC).", "r²SCAN single point with density of states (12 atoms, 135 k-points, 1,080-point k-mesh for the density of states): 15 s on 16 vCPUs (AMD EPYC).", "r²SCAN+SOC single point with density of states (12 atoms, 135 k-points, 1,080-point k-mesh for the density of states): 40 s on 16 vCPUs (AMD EPYC).", "Together these used 40 vCPU-minutes."]}}